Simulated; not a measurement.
{"formula": "La3AuGa3", "space_group": "C2/m", "property": "Mössbauer parameters", "of": {"nucleus": "197Au"}, "method": {"name": "r²SCAN", "program": "dft", "known_error": "Those of linear gold(I) were 11 to 38% too small, and those of square-planar gold(III) up to 1.9 mm/s off, most of all where the measured one is near zero."}, "notes": ["Spin–orbit coupling is left out, which can move the gradients at and beside Au. In our tests it moved some heavy elements' by next to nothing, and Bi's in Bi₂Se₃ by over half.", "The line was fitted to shifts from −1.47 to +2.45 mm/s, so one outside that range may be further off."], "values": {"sites": {"Au": {"isomer_shift_mm_per_s": null, "quadrupole_splitting_mm_per_s": 3.46, "Vzz_1e21_V_per_m2": 32.1, "asymmetry": 0.29, "Vzz_axis": "at 90° to its shortest bond (to Ga)"}}}, "structure": {"cell": {"a": 11.123, "b": 4.62, "c": 15.253, "beta": 110.81}, "sites": [["La", "4i", 0.0195, 0, 0.2696], ["La", "4i", 0.1799, 0, 0.5754], ["La", "4i", 0.3248, 0, 0.887], ["Au", "4i", 0.3803, 0, 0.1155], ["Ga", "4i", 0.0786, 0, 0.9569], ["Ga", "4i", 0.3144, 0, 0.275], ["Ga", "4i", 0.4719, 0, 0.576]], "relaxed_in": "r²SCAN", "starting_structure": "a calculated one from the Alexandria database"}, "ground_state": {"method": "r²SCAN", "program": "dft", "energy_above_hull_meV_per_atom": 47, "magnetic_order": "none"}, "notes_on_the_results": {"notes": ["The parameters are for atoms at rest. Velocities are for the γ ray of 77.3 keV. The splitting has the sign of eQVzz, for the ground level's tabulated quadrupole moment Q of +547 mb (Stone, IAEA, INDC(NDS)-0833, 2021).", "At Au the isomer shift comes out as +4.80 mm/s.", "By Löwdin's projections in the DFT code, Au's d orbitals hold 9.53 electrons, and dxy + dx²−y² − (dxz + dyz)/2 − dz² is −0.03, with z along the axis of Vzz. These counts move charge from anions to cations, so they compare only between sites with like neighbours, and to about 0.03 electron. A positive imbalance makes Vzz more positive, but uneven p orbitals, which aren't counted, often outweigh it.", "The isomer shift is against a source in Pt, from the density at the nucleus by a straight line that is fitted to the measured shifts of 12 sites. It misses those by nearly a fifth of their range, so the shift isn't given as a value."]}, "run_times": {"this_property": ["r²SCAN single point with electric field gradients (14 atoms, 540 k-points): 40 s on 16 vCPUs (Intel Xeon).", "r²SCAN single point with electric field gradients on a coarser k-mesh as a check (14 atoms, 288 k-points): 2.5 min on 4 vCPUs (Intel Xeon).", "r²SCAN single point (14 atoms, 288 k-points): 22 s on 16 vCPUs (AMD EPYC).", "Together these used 27 vCPU-minutes."]}}